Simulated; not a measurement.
{"property": "adsorption energy", "adsorbate": "SiH3(NEt2)", "adsorbate_name": "(diethylamino)silane", "adsorbate_formula": "C4H13NSi", "surface": "bare NiAl(110)", "series": ["Adsorption of the monoaminosilanes on bare NiAl(110), changing the amino group", "Adsorption of SiH3(NEt2) on bare silicides and aluminides, changing the compound"], "definition": "The energy of the slab with one adsorbate, less those of the relaxed clean slab and the free adsorbate, so that a negative one means binding. It has no zero-point, thermal or spin–orbit term.", "method": "Plane-wave PAW DFT, with a dipole correction and Gaussian smearing of 0.2 eV, extrapolated to none. r²SCAN+rVV10 relaxed the slabs at a cutoff of 570 eV with a shifted 2×2 mesh, and their energies are single points with a Γ-centred 3×3 mesh. rev-vdW-DF2 and vdW-DF2 each relaxed the lowest structure and its references again, with no search of its own (so a looser form may be lower in it) and with the slab scaled to its own lattice, at 510 eV (570 for vdW-DF2). The free adsorbate is in a box, at Γ with 0.01 eV of smearing, relaxed from a conformer that the learned potential OrbMol chose. The DFT code's cutoffs are the middle of a smooth edge, and its single points have its search for lower electronic states. The slab's runs have no spin.", "slab": "The slab was cut from the bulk crystal, with 4 atomic layers. The lowest 2 are held at the bulk's places. Its cell has 32 Ni and 32 Al, and one adsorbate on one side, which is 1.08 per nm².", "search": "The learned potential PET-MAD with D3 and another learned potential proposed poses from 240 starts and 48 further moves. DFT took a few steps in 10 trials, and went on to relax 3. The search was for the whole molecule, and didn't look for its reactions, whose products may lie much lower. Starts were put in contact, so a barrier may lie between the gas and a structure here.", "known_errors": "Against 16 measured energies of NH₃ and small organic molecules on Cu, Ag, Au and Pt, r²SCAN+rVV10 failed our check. It missed them by 0.22 eV on average (31% of their mean), always binding too strongly, and changes between like cases by 0.22 eV (42%). The other methods' errors in the energies were 11% in rev-vdW-DF2, 34% in vdW-DF2 and 55% in RPBE (4 cases). None of those adsorbates had Si. Against the RPA on its own structures, on Cu, Ru, Mo and TiN, r²SCAN+rVV10 bound molecules more strongly by 0.42 eV on average (44%, in 38 cases), and atoms and radicals by 0.45 eV (12%, in 17). rev-vdW-DF2 did so by 21% and 13%. In 70 random cases, two searches that were at least as thorough as this one differed by over 0.05 eV in five (by up to 1.2 eV, or about 50%), and in a sixth only one of them found a minimum with the molecule whole. So a lower structure is missed in a few per cent or more. In 25 cases, 1.3 to 2 times the area moved the energy by 0.02 eV on average (1%), and 0.19 at most. On ten metallic faces two more held layers moved CO's and O's energies by 0.06 eV on average (2%), and by 0.13 at most.", "adsorption_energy_eV": {"r²SCAN+rVV10": -2.01, "rev-vdW-DF2": -1.68, "vdW-DF2": -0.25}, "agreement": "The 3 functionals agree on the sign. They span 1.76 eV, or 88% of r²SCAN+rVV10's value.", "log10_of_the_desorption_rate_per_s": {"about": "Only an estimate, which takes the binding energy for the barrier. Its prefactor of 1e16 per second is assumed, and could be off by two or three powers of ten. Each 0.1 eV of error in the energy is about another, and r²SCAN+rVV10 mostly binds too strongly, so the true rate is probably higher, and may lie outside the range. A reaction may come first.", "150 °C": {"r²SCAN+rVV10": -8, "range_over_the_functionals": [-8, 13]}, "300 °C": {"r²SCAN+rVV10": -2, "range_over_the_functionals": [-2, 14]}}, "in_r²SCAN+rVV10": {"geometry": {"about": "A bond here is a distance within 0.4 Å of the sum of two covalent radii, or 0.3 Å with H.", "binding": "Its Si is bonded to 2 Ni of the surface; 2 of its H are each bonded to 1 Ni of the surface; its N is bonded to 1 Al of the surface.", "bonds_to_the_surface": {"adsorbate Si (which had bonds to 3 H and 1 N) to surface Ni": {"ang": [2.26, 2.26], "bond_index_ICOBI": [0.27, 0.27]}, "adsorbate H (which had bonds to 1 Si) to surface Ni": {"ang": [1.53, 1.54], "bond_index_ICOBI": [0.24, 0.23]}, "adsorbate N (which had bonds to 2 C and 1 Si) to surface Al": {"ang": [2.16], "bond_index_ICOBI": [0.39]}}, "height_of_its_lowest_Si_over_the_outermost_Al_and_Ni_ang": 1.85, "its_most_changed_bonds_free_and_adsorbed_ang": {"Si–H": [[1.484, 1.742], [1.496, 1.751], [1.484, 1.489]], "Si–N": [[1.716, 1.825]], "C–N": [[1.459, 1.492], [1.46, 1.488]]}, "angles_free_and_adsorbed_deg": {"at its bonded N": [[116.2, 119.2, 119.9], [110.8, 113.7, 116.4]]}, "largest_move_in_the_slab_but_for_H_ang": {"Al": 0.27}, "shortest_distance_to_its_periodic_images_ang": 4.84}, "parts_of_the_energy_eV": {"straining_the_slab": 0.54, "straining_the_adsorbate": 2.11, "between_its_periodic_images_without_the_slab": -0.01, "joining_the_two_in_those_shapes": -4.65}, "rVV10's_term_within_the_whole_eV": -0.57, "bader_charges_e": {"net_on_the_adsorbate's_atoms": -0.4, "at_its_closest_bonds_before_and_after": {"adsorbate Si (which had bonds to 3 H and 1 N)": [2.9, 2.06], "adsorbate H (which had bonds to 1 Si)": [-0.72, -0.45], "surface Ni": [-1.8, -1.38], "adsorbate N (which had bonds to 2 C and 1 Si)": [-1.54, -1.58]}}, "dipole_of_the_free_adsorbate_debye": 1.23, "work_function_clean_and_covered_eV": [4.87, 3.6], "d_band_centre_of_the_clean_site_from_the_fermi_level_eV": {"Ni": -1.65}, "other_relaxed_structures": [{"binding": "Its Si is bonded to 2 Ni of the surface; 2 of its H are each bonded to 1 Ni of the surface; its N is bonded to 1 Al of the surface.", "closest_bonds": ["adsorbate Si (which had bonds to 3 H and 1 N) to surface Ni, 2.25 Å", "adsorbate Si (which had bonds to 3 H and 1 N) to surface Ni, 2.26 Å"], "energy_from_the_same_zero_eV": -1.84}, {"binding": "It is split into C4H12NSi (bonded to the surface's Al and Ni) and H (bonded to the surface's Ni). Within the adsorbate 1 Si–H bond opened.", "energy_from_the_same_zero_eV": -1.84}], "structure": {"about": "In Å, from the slab's nearest atom, with z along the outward normal.", "cell_ang": [[11.43, 0.0, 0.0], [-5.715, 8.082, 0.0], [0.0, 0.0, 27.0]], "adsorbate": ["Si -1.42 0.06 1.76", "H 0.31 -0.02 1.50", "H -3.15 0.03 1.51", "H -1.41 -0.83 2.95", "C -2.78 1.78 4.43", "C -2.61 2.29 3.01", "N -1.40 1.80 2.31", "C -0.16 2.17 3.07", "C -0.05 3.64 3.42", "H -3.73 2.13 4.83", "H -1.99 2.14 5.10", "H -2.78 0.69 4.47", "H -3.48 1.98 2.43", "H -2.61 3.38 2.98", "H 0.70 1.88 2.46", "H -0.11 1.55 3.98", "H -0.79 3.95 4.16", "H 0.94 3.83 3.82", "H -0.17 4.25 2.52"], "nearest_atoms_of_the_slab": ["Ni 0.00 0.00 0.00", "Ni -2.84 0.02 0.00", "Al -1.40 2.22 0.19", "Al -4.31 2.07 -0.08", "Al 1.47 2.06 -0.08", "Ni 0.04 4.09 -0.23", "Al 1.47 -2.02 -0.04", "Al -4.30 -2.01 -0.05", "Al -1.42 -2.10 -0.09", "Ni 2.91 0.03 -0.22", "Ni -5.74 0.02 -0.21", "Ni -2.87 4.09 -0.23", "Al -1.42 6.08 -0.01", "Al 1.42 0.02 -2.08", "Al -4.26 0.03 -2.08", "Al -1.42 0.01 -2.08"]}}, "as_the_other_functionals_relaxed_it": {"rev-vdW-DF2": {"lattice_longer_by_percent": 0.8, "bond_from_its_Si_to_Ni_ang": 2.28}, "vdW-DF2": {"lattice_longer_by_percent": 2.8, "bond_from_its_Si_to_Ni_ang": 2.34}}, "orbital_levels_from_the_vacuum_eV": {"about": "An empty level within 1.2 eV of the vacuum is left out.", "r²SCAN+rVV10": {"free_adsorbate": {"highest_filled": -5.28}}}, "runs_below": "They are those on the slab with its adsorbate, and any that ran out of memory. The references' had like inputs, and are left out with their warnings. The first steps were stopped after six on purpose, which the DFT code can call a failure.", "run_times": ["relaxations with a learned potential, and not DFT (83 atoms): 34 s on one shared H100.", "search for poses with the learned potential PET-MAD-S 1.6.0 and D3 (83 atoms): 1,079 s on 16 vCPUs (AMD EPYC).", "r²SCAN+rVV10 first steps from several poses in the DFT code, 3 runs (83 atoms): 270 to 1,282 s each on 8 vCPUs (AMD EPYC, Intel Xeon).", "r²SCAN+rVV10 relaxation, 3 runs (83 atoms): 67 to 479 s each on 8 vCPUs (AMD EPYC, Intel Xeon).", "r²SCAN+rVV10 single point, 3 runs (83 atoms): 297 to 602 s each on 8 vCPUs (AMD EPYC, Intel Xeon).", "rev-vdW-DF2 relaxation (83 atoms): 358 s on 8 vCPUs (Intel Xeon).", "rev-vdW-DF2 single point (83 atoms): 64 s on 8 vCPUs (AMD EPYC).", "vdW-DF2 relaxation (83 atoms): 202 s on 8 vCPUs (AMD EPYC).", "vdW-DF2 single point (83 atoms): 77 s on 8 vCPUs (AMD EPYC)."]}